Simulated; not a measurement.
{"title": "H₂O breaking the last Si–Si back bond of (*Si)Si(OH)₃, with a second H₂O as the proton's relay, on Si(110), with one H on each top Si atom (after 2 H₂O)", "sort": "cleavage of the last back bond", "process": "chemical etching, by neutral molecules or atoms in a vacuum, with no ions, light or solvent", "equation": "(*Si)Si(OH)₃ + H₂O(g) + H₂O(g) → *SiH + H₂O(g) + Si(OH)₄(g)", "notation": "A star marks an atom that is bound to the rest of the solid, a dot a dangling bond, and (g) one molecule or atom in the gas.", "surface": "Si(110), with one H on each top Si atom. On the reacting Si atom, OH took the place of H. The surface had already been through (*Si)(*SiH)₂Si(OH) + H₂O(g) → (*Si)(*SiH)Si(OH)₂ + *SiH₂. Then came (*Si)(*SiH)Si(OH)₂ + H₂O(g) → (*Si)Si(OH)₃ + *SiH₂. Each earlier step gave the lowest such product that a search found, whatever its barrier.", "molecules": ["H₂O, water"], "series": [{"series": "A molecule breaks one of a surface atom's bonds (the etchant: H₂O; the surface: Si(110), with one H on each top Si atom; the site: 1; the bond: to *Si (a back bond); the atom's end groups: (OH)₃; the atom's bonds to the solid: 1; the earlier steps: 2 × H₂O)", "what_changes": "the proton's relay", "here": "H₂O"}, {"series": "A molecule breaks one of a surface atom's bonds (the etchant: H₂O; the proton's relay: H₂O; the atom's end groups: (OH)₃; the atom's bonds to the solid: 1; the earlier steps: 2 × H₂O; the kind of bond: one to the solid)", "what_changes": "the surface and its site", "here": "Si(110), with one H on each top Si atom; site 1; (*Si)Si(OH)₃; bond to *Si (a back bond)"}, {"series": "A molecule breaks one of a surface atom's bonds (the etchant: H₂O; the proton's relay: H₂O; the surface: Si(110), with one H on each top Si atom; the site: 1; the atom's end groups at first: (OH); the kind of bond: one to the solid; the earlier steps' gas: H₂O)", "what_changes": "the number of earlier steps on that atom, and where an atom has unlike bonds the one that breaks", "here": "2, (*Si)Si(OH)₃, bond to *Si (a back bond)"}], "method": {"slab": "The slab was cut from the bulk crystal, with 5 atomic layers and an H-capped back. The lowest layer and its H are held. For this record DFT relaxed all but the 24 held atoms of the slab's 91 (Si₆₀H₂₈O₃), in a periodic cell of 11.53 by 10.87 Å at 90° (1.25 nm²) that is 27.5 Å high. The cell's sides and the held atoms' places were set beforehand, with our DFT code, another plane-wave PAW code.", "dft": "Plane-wave PAW DFT in VASP 6.6.1, with a cutoff of 500 eV, a 2×2 mesh of k-points shifted from Γ by 0.5 and 0.5 of a step, Gaussian smearing of 0.01 eV and a dipole correction. Each gas is one molecule in a box, at the same cutoff. The PAW datasets are VASP's H_GW, O_GW_new and Si, whose projectors are applied in real space on slabs. Structures were converged on r²SCAN+rVV10's own forces, to 0.03 eV/Å unless a doubt says otherwise, by our optimiser, in which a learned potential only chooses the next point. Each energy is then a single point from a fresh start, with its total moment held at a whole number. Where a closed shell on a slab had orbitals that polarise easily, or a narrow gap, a start with opposed moments was tried too, and a triplet if that won, if the gap was narrow or, in r²SCAN+rVV10, if one atom had filled and empty levels close together. A molecule with a small gap was tried at other total moments. Other methods began from r²SCAN+rVV10's moments, and on a slab kept an open shell's total. The lowest state is given, and that search can miss a lower one. The values in HSE06-D3(BJ), rev-vdW-DF2 and RPBE are such single points on r²SCAN+rVV10's structures, and not those methods' own minima or saddles. RPBE has no dispersion term, so can put a state that dispersion binds, as it does a large adsorbed molecule, far too high. Short launches in RPBE start each run, seed its spins, and print the charges of r²SCAN+rVV10's orbitals, which they then hold still. Their energies and forces, of which VASP can warn, aren't used. HSE06's exact exchange is on VASP's coarser grid (PRECFOCK = Fast), which by an estimate puts about 1% of such cases off by 0.02 to 0.05 eV, or over 10% of a small value.", "search": "Paths were searched with the potential PET-MAD (PET-MAD-S 1.6, learned from r²SCAN without spin), with D3(BJ) added. From 1 choice of reacting atoms it relaxed 162 poses with the bonds half made, tried to climb from 17 of them to saddles, and drove the bonds from 42 other starts, and found 2 paths, repeats included. 2 of the lowest paths were then tried in DFT. The record gives one that runs downhill from the gas if there is one, and otherwise the lowest, preferring those without side reactions. Each saddle has a negative curvature in DFT, and was followed down on both sides. A lower path, or another reaction altogether, may exist. Any barrier between the gas and the path's start wasn't searched for in DFT. Beside those counts, a second search from 29 new starts, with another learned potential, offered DFT no further path. The lowest product was also sought by a second search, from new starts. Adsorbed forms were then sought again, by 236 relaxations on PET-MAD, this time also keeping those in which a proton passes to a base. DFT relaxed none of the new forms.", "clusters": "A value “on a cluster” is the slab's in HSE06-D3(BJ), plus the named method's less HSE06-D3(BJ)'s on H16O5Si5, which is cut from each structure around the reacting atoms, with H on its 9 cut bonds. A gas is its own cluster. Those runs are PySCF's, all-electron and scalar-relativistic (X2C), with density fitting and no counterpoise correction. The functionals are in x2c-TZVPPall with added diffuse functions, and the VV10 and rVV10 terms are evaluated on densities that were converged without them. CCSD(T) is on restricted Hartree–Fock orbitals in x2c-TZVPPall, with a frozen core, and without the empty natural orbitals that MP2 and HSE06 hardly fill. MP2 adds those orbitals and the step to x2c-QZVPPall with diffuse functions, without extrapolating. Whatever the cluster leaves out, such as most of a molecule's binding by dispersion, stays the hybrid's. As a test of the cut, the change from r²SCAN+rVV10 to HSE06-D3(BJ) in the barrier differs by 0.04 eV between cluster and slab, or 3% of that value. In six steps of deposition, ωB97M-V's values on a cluster lay a mean 0.07 eV (6%) from its values on the whole slab in our DFT code, mostly binding more, and 0.19 eV (25%) for one adsorption.", "zero_point_terms": "They are harmonic, from the vibrations of 17 atoms at and around the reacting bonds, with all the others held. DFT's are from central differences of 0.03 Å, which soften the turning of an X–H, so that a free H₂'s or HF's reads up to about 200i cm⁻¹. "}, "known_errors": ["Where 17 saddles from the same search were set against experiments, mostly for small molecules on silicon and metals, r²SCAN+rVV10's energy from the gas was off by 0.38 eV on average (70% of their mean size), and too low in 16. Against seven measured activation energies of eliminations from silanes, halodisilanes and germanes in the gas, r²SCAN+rVV10 with zero-point terms was off by 0.18 eV on average (8%), and missed our mark on the changes between like reactions (0.28 eV off, or about 100% of their mean size). On those molecules ωB97M-V (7%) and CCSD(T) (5%) met our marks. The highest step of one atom's removal didn't predict the measured activation energies of eight whole etches of Si and SiO₂, and missed our mark. Three of those, all by halogens or their atoms, had a stage for which no path to a stable product was found, and the other five were off by 0.8 eV on average (about 80%). These checks, and any counts of repeated searches, are from calculations in our DFT code, another code. The quickest 26 of 28 steps that were searched afresh in both codes had the same sort of outcome, though in one a search found only a part of the path. Their r²SCAN+rVV10 barriers and other energies differed by a mean 0.018 eV (under 2%), and by at most 0.05 eV but for two reaction energies (0.13 and 0.28 eV), whose searches probably found different products. The other 2 weren't compared.", "In a random 44 steps with a whole barrier, a harder search from another seed moved that by a mean 0.04 eV (3%), and lowered no highest saddle by over 0.05 eV, but in two it found only a barrier 0.3 or 0.5 eV (5 or 48%) higher. Of eight with a partial or stray path, it lowered one by 1.05 eV (75% of those barriers' mean). Of 11 with no barrier, it gave a saddle in one. ", "Energies are electronic ones, extrapolated to no smearing, with no zero-point, thermal or entropy terms and no spin–orbit coupling. They hold for this slab and coverage, and the slab's size wasn't varied for this case.", "A lower adsorbed form may still lie nearby. ", "A surface that earlier steps prepared may not be in its lowest form. ", "The earlier steps leave the group in a pit, where its neighbours' new atoms can press on it, and its leaving relieves that strain. "], "doubts": ["Some of these results are doubtful; see the notes after them."], "reacting_bonds": {"mechanism_searched": "The reacting Si atom gains OH, and the Si atom from which it parts gains H. The proton goes by way of a second H₂O, which takes it and gives up one of its own.", "site_and_mechanism": "by a relay", "bonds_to_form": ["Si49–O92", "O95–H93", "Si46–H96"], "bonds_to_break": ["O92–H93", "O95–H96", "Si49–Si46"]}, "outcome": "Two saddles were found on the path. On its path the second molecule reacts by itself, and relays no proton, and the first only takes its place afterwards. ", "values": [{"quantity": "barrier", "definition": "The energy of saddle 1 less that of the adsorbed complex. It's the path's largest rise from a minimum to a later saddle. The path itself starts 0.09 eV above the latter, and no barrier between those two was calculated. Each method takes its own largest such value, among the sound states that it calculated, so in CCSD(T) on a cluster and ωB97M-V on a cluster it's from intermediate 2 to saddle 2.", "eV": {"r²SCAN+rVV10": 1.28, "CCSD(T) on a cluster": 1.42, "HSE06-D3(BJ)": 1.33, "rev-vdW-DF2": 1.31, "RPBE": 1.39, "ωB97M-V on a cluster": 1.34}, "agreement": "The slab's 3 methods with dispersion span 0.05 eV, or 4% of r²SCAN+rVV10's value.", "zero_point_term_to_add_eV": {"r²SCAN+rVV10": 0.0}}, {"quantity": "saddle's energy from the gas", "definition": "The energy of saddle 1 less that of the reactants apart. It's negative where the saddle lies below the gas's level.", "eV": {"r²SCAN+rVV10": 0.22, "CCSD(T) on a cluster": 0.45, "HSE06-D3(BJ)": 0.34, "rev-vdW-DF2": 0.31, "RPBE": 0.94, "ωB97M-V on a cluster": 0.35}, "agreement": "The slab's 3 methods with dispersion agree on the sign, and span 0.12 eV, or 55% of r²SCAN+rVV10's value. RPBE, without dispersion, has the same sign as r²SCAN+rVV10.", "zero_point_term_to_add_eV": {"r²SCAN+rVV10": 0.2}}, {"quantity": "reverse barrier", "definition": "The energy of saddle 1 less that of intermediate 2. It's the largest such rise on the way back from the path's end.", "eV": {"r²SCAN+rVV10": 3.6, "CCSD(T) on a cluster": 3.73, "HSE06-D3(BJ)": 3.45, "rev-vdW-DF2": 3.47, "RPBE": 4.26, "ωB97M-V on a cluster": 3.67}, "agreement": "The slab's 3 methods with dispersion span 0.15 eV, or 4% of r²SCAN+rVV10's value.", "zero_point_term_to_add_eV": {"r²SCAN+rVV10": 0.09}}, {"quantity": "largest rise", "definition": "Each method's own largest rise from one state to a later one, between the reactants and the products, among the states that it calculated. In r²SCAN+rVV10 it's from the adsorbed complex to saddle 1.", "eV": {"r²SCAN+rVV10": 1.28, "CCSD(T) on a cluster": 1.42, "HSE06-D3(BJ)": 1.33, "rev-vdW-DF2": 1.31, "RPBE": 1.39, "ωB97M-V on a cluster": 1.34}, "agreement": "The slab's 3 methods with dispersion span 0.05 eV, or 4% of r²SCAN+rVV10's value.", "zero_point_term_to_add_eV": {"r²SCAN+rVV10": 0.0}}, {"quantity": "adsorption energy", "definition": "The energy of the adsorbed complex less that of the reactants apart. It's negative where the gas binds, before it reacts. Only places near the reacting sites were searched.", "eV": {"r²SCAN+rVV10": -1.06, "CCSD(T) on a cluster": -0.9, "HSE06-D3(BJ)": -0.99, "rev-vdW-DF2": -1.01, "RPBE": -0.45, "ωB97M-V on a cluster": -0.95}, "agreement": "The slab's 3 methods with dispersion agree on the sign, and span 0.07 eV, or 7% of r²SCAN+rVV10's value. RPBE, without dispersion, has the same sign as r²SCAN+rVV10.", "zero_point_term_to_add_eV": {"r²SCAN+rVV10": 0.2}}, {"quantity": "reaction energy", "definition": "The energy of the products apart less that of the reactants apart. It's negative where the step releases energy. The surface after was relaxed from this path's end, and may not be in its lowest form.", "eV": {"r²SCAN+rVV10": -2.49, "CCSD(T) on a cluster": -2.45, "HSE06-D3(BJ)": -2.23, "rev-vdW-DF2": -2.32, "RPBE": -3.36, "ωB97M-V on a cluster": -2.47}, "agreement": "The slab's 3 methods with dispersion agree on the sign, and span 0.26 eV, or 10% of r²SCAN+rVV10's value. RPBE, without dispersion, has the same sign as r²SCAN+rVV10.", "zero_point_term_to_add_eV": {"r²SCAN+rVV10": -0.01}}, {"quantity": "reaction energy before anything leaves", "definition": "The energy of the path's end less that of the reactants apart.", "eV": {"r²SCAN+rVV10": -3.24, "CCSD(T) on a cluster": -3.15, "HSE06-D3(BJ)": -2.98, "rev-vdW-DF2": -3.01, "RPBE": -3.27, "ωB97M-V on a cluster": -3.19}, "agreement": "The slab's 3 methods with dispersion agree on the sign, and span 0.26 eV, or 8% of r²SCAN+rVV10's value. RPBE, without dispersion, has the same sign as r²SCAN+rVV10.", "zero_point_term_to_add_eV": {"r²SCAN+rVV10": 0.07}}, {"quantity": "desorption energy of what leaves", "definition": "The energy of the products apart less that of the path's end. It includes the surface's relaxation afterwards, and no barrier to it was searched for.", "eV": {"r²SCAN+rVV10": 0.75, "CCSD(T) on a cluster": 0.7, "HSE06-D3(BJ)": 0.75, "rev-vdW-DF2": 0.69, "RPBE": -0.1, "ωB97M-V on a cluster": 0.72}, "agreement": "The slab's 3 methods with dispersion agree on the sign, and span 0.06 eV, or 8% of r²SCAN+rVV10's value. RPBE, without dispersion, has the opposite sign to r²SCAN+rVV10.", "zero_point_term_to_add_eV": {"r²SCAN+rVV10": -0.08}}], "notes": ["Where two minima follow each other on the path, the saddle between them wasn't located. They can differ in conformation or in bonding.", "A separate search over sites and conformers found no product of this equation alone that lies more than 0.05 eV below this path's."], "states": {"about": "All of these are r²SCAN+rVV10's, unless a key names another method. An atom's number is its place in the cell, and a bonded neighbour is any atom within about 1.3 times the sum of the covalent radii, which at a saddle can be a mere contact. Energies count from the surface before the step, with any arriving gas far away. An imaginary wavenumber is from DFT's curvature along a direction that the optimiser's model gave, so its size is roughly a lower limit. Stiff vibrations are the harmonic ones above 1300 cm⁻¹, of the atoms around the reacting bonds alone. A slab's gap and edges are those of the whole thin slab at its k-points, surface states and underside included, so they aren't the material's own. Those points omit Γ, so they can overstate even the slab's gap, and serve only to compare states. Where a molecule has no bound empty level, its LUMO is a state of its box. The dipole is the whole cell's, and is positive where its positive end is on top. Bader's charges are left out where their basins were doubtful, and on a slab with covalent bonds between like atoms, where their signs can mislead. Hirshfeld's are on another scale, and are usually several times smaller. ", "in_order": [{"state": "the surface before the step", "is": "a minimum", "lengths_Å": {"Si49–Si46": 2.47}, "stiff_vibrations_per_cm": [3680, 3716, 3812], "bonded_neighbours_Å": {"Si46": "Si37 2.36, Si39 2.37, Si28 2.47, Si49 2.47", "Si49": "O84 1.64, O89 1.64, O86 1.64, Si46 2.47"}, "hirshfeld_charges_e": {"Si46": 0.01, "Si49": 0.43}, "gap_eV": {"r²SCAN+rVV10": 2.07, "HSE06-D3(BJ)": 2.5}, "band_edges_from_the_vacuum_eV": {"r²SCAN+rVV10": {"highest_filled": -5.21, "lowest_empty": -3.14}, "HSE06-D3(BJ)": {"highest_filled": -5.47, "lowest_empty": -2.96}}, "dipole_e_Å": 0.06}, {"state": "the first arriving gas", "is": "a molecule of H₂O", "lengths_Å": {"O92–H93": 0.96}, "stiff_vibrations_per_cm": [1629, 3778, 3882], "bonded_neighbours_Å": {"O92": "H93 0.96, H94 0.96", "H93": "O92 0.96"}, "hirshfeld_charges_e": {"O92": -0.31, "H93": 0.15}, "homo_lumo_gap_eV": {"r²SCAN+rVV10": 7.19, "HSE06-D3(BJ)": 7.95}}, {"state": "the second arriving gas", "is": "a molecule of H₂O", "lengths_Å": {"O95–H96": 0.96}, "stiff_vibrations_per_cm": [1629, 3778, 3882], "bonded_neighbours_Å": {"O95": "H96 0.96, H97 0.96", "H96": "O95 0.96"}, "hirshfeld_charges_e": {"O95": -0.31, "H96": 0.15}, "homo_lumo_gap_eV": {"r²SCAN+rVV10": 7.19, "HSE06-D3(BJ)": 7.95}}, {"state": "the adsorbed complex", "is": "a minimum off the path, the lowest that was found with the gas whole, which may lie at another site", "energy_eV": -1.06, "lengths_Å": {"O95–H93": 1.72, "O92–H93": 0.99, "O95–H96": 0.98, "O92–H85": 1.6, "H96–O89": 1.85}, "bonded_neighbours_Å": {"H85": "O84 1.01", "O89": "H91 0.96, Si49 1.66", "O92": "H94 0.96, H93 0.99", "H93": "O92 0.99", "O95": "H97 0.96, H96 0.98", "H96": "O95 0.98"}, "hirshfeld_charges_e": {"H85": 0.11, "O89": -0.24, "O92": -0.24, "H93": 0.12, "O95": -0.25, "H96": 0.12}, "gap_eV": {"r²SCAN+rVV10": 2.08, "HSE06-D3(BJ)": 2.52}, "dipole_e_Å": 0.05}, {"state": "the path's start", "is": "a minimum", "energy_eV": -0.97, "lengths_Å": {"Si49–O92": 3.36, "O95–H93": 3.45, "Si46–H96": 5.03, "O92–H93": 0.97, "O95–H96": 0.97, "Si49–Si46": 2.46}}, {"state": "saddle 1", "is": "a saddle", "energy_eV": 0.22, "lengths_Å": {"Si49–O92": 3.45, "O95–H93": 4.41, "Si46–H96": 3.37, "O92–H93": 0.97, "O95–H96": 0.98, "Si49–Si46": 3.07}, "angles_deg": {"H93–O92–Si49": 58, "Si46–Si49–O92": 124, "O92–H93–O95": 126, "H96–O95–H93": 145, "O95–H96–Si46": 83, "Si49–Si46–H96": 44}, "bonded_neighbours_Å": {"Si46": "Si39 2.37, Si37 2.37, Si28 2.48", "Si49": "O89 1.64, O84 1.64, O86 1.67, O95 1.86", "O92": "H94 0.96, H93 0.97", "H93": "O92 0.97", "O95": "H96 0.98, H97 0.99, Si49 1.86", "H96": "O95 0.98"}, "hirshfeld_charges_e": {"Si46": -0.05, "Si49": 0.5, "O92": -0.24, "H93": 0.14, "O95": -0.13, "H96": 0.13}, "gap_eV": {"r²SCAN+rVV10": 2.04, "HSE06-D3(BJ)": 2.48}, "dipole_e_Å": 0.29}, {"state": "intermediate 1", "is": "a minimum", "energy_eV": -3.32, "lengths_Å": {"Si49–O92": 3.28, "O95–H93": 3.33, "Si46–H96": 1.49, "O92–H93": 0.97, "O95–H96": 2.71, "Si49–Si46": 5.25}, "other_bonds_since_the_reactants": "Si49–O95 formed"}, {"state": "intermediate 2", "is": "a minimum", "energy_eV": -3.38, "lengths_Å": {"Si49–O92": 3.4, "O95–H93": 2.0, "Si46–H96": 1.49, "O92–H93": 0.97, "O95–H96": 4.28, "Si49–Si46": 5.15}, "stiff_vibrations_per_cm": [1625, 2213, 3501, 3635, 3702, 3759, 3824, 3852], "bonded_neighbours_Å": {"Si46": "H96 1.49, Si28 2.34, Si37 2.35, Si39 2.35", "Si49": "O84 1.61, O86 1.63, O89 1.63, O95 1.65", "O92": "H94 0.96, H93 0.97", "H93": "O92 0.97", "O95": "H97 0.96, Si49 1.65", "H96": "Si46 1.49"}, "hirshfeld_charges_e": {"Si46": 0.06, "Si49": 0.55, "O92": -0.26, "H93": 0.13, "O95": -0.28, "H96": -0.06}, "gap_eV": {"r²SCAN+rVV10": 2.12, "HSE06-D3(BJ)": 2.55}, "dipole_e_Å": -0.3, "other_bonds_since_the_reactants": "Si49–O95 formed"}, {"state": "saddle 2", "is": "a saddle", "energy_eV": -2.14, "lengths_Å": {"Si49–O92": 1.88, "O95–H93": 1.12, "Si46–H96": 1.49, "O92–H93": 1.34, "O95–H96": 4.99, "Si49–Si46": 5.46}, "angles_deg": {"H93–O92–Si49": 75, "Si46–Si49–O92": 91, "O92–H93–O95": 128, "H96–O95–H93": 68, "O95–H96–Si46": 124, "Si49–Si46–H96": 37}, "imaginary_wavenumber_per_cm": 817, "stiff_vibrations_per_cm": [1370, 2084, 2188, 3726, 3732, 3776, 3836, 3839], "bonded_neighbours_Å": {"Si46": "H96 1.49, Si39 2.34, Si37 2.34, Si28 2.35", "Si49": "O84 1.64, O89 1.66, O86 1.68, O95 1.83, O92 1.88", "O92": "H94 0.96, Si49 1.88", "H93": "O95 1.12", "O95": "H97 0.97, H93 1.12, Si49 1.83", "H96": "Si46 1.49"}, "hirshfeld_charges_e": {"Si46": 0.06, "Si49": 0.51, "O92": -0.28, "H93": 0.12, "O95": -0.19, "H96": -0.06}, "gap_eV": {"r²SCAN+rVV10": 2.12, "HSE06-D3(BJ)": 2.55}, "dipole_e_Å": -0.25}, {"state": "the path's end", "is": "a minimum", "energy_eV": -3.24, "lengths_Å": {"Si49–O92": 1.65, "O95–H93": 0.97, "Si46–H96": 1.49, "O92–H93": 2.04, "O95–H96": 6.0, "Si49–Si46": 5.41}, "stiff_vibrations_per_cm": [1635, 2178, 3600, 3648, 3780, 3818, 3833, 3863], "bonded_neighbours_Å": {"Si46": "H96 1.49, Si39 2.34, Si37 2.34, Si28 2.35", "Si49": "O86 1.62, O84 1.62, O89 1.63, O92 1.65", "O92": "H94 0.96, Si49 1.65", "H93": "O95 0.97", "O95": "H97 0.96, H93 0.97", "H96": "Si46 1.49"}, "hirshfeld_charges_e": {"Si46": 0.06, "Si49": 0.55, "O92": -0.28, "H93": 0.13, "O95": -0.27, "H96": -0.07}, "gap_eV": {"r²SCAN+rVV10": 2.12, "HSE06-D3(BJ)": 2.55}, "dipole_e_Å": -0.36}, {"state": "the surface after the step", "is": "a minimum", "lengths_Å": {"Si46–H96": 1.49}, "stiff_vibrations_per_cm": [2181], "bonded_neighbours_Å": {"Si46": "H96 1.49, Si39 2.34, Si37 2.34, Si28 2.35", "H96": "Si46 1.49"}, "hirshfeld_charges_e": {"Si46": 0.06, "H96": -0.07}, "gap_eV": {"r²SCAN+rVV10": 2.12, "HSE06-D3(BJ)": 2.55}, "band_edges_from_the_vacuum_eV": {"r²SCAN+rVV10": {"highest_filled": -5.35, "lowest_empty": -3.23}, "HSE06-D3(BJ)": {"highest_filled": -5.59, "lowest_empty": -3.03}}, "dipole_e_Å": -0.02}, {"state": "the first leaving gas", "is": "a molecule of H₂O", "lengths_Å": {"O95–H93": 0.96}, "stiff_vibrations_per_cm": [1635, 3780, 3883], "bonded_neighbours_Å": {"H93": "O95 0.96", "O95": "H93 0.96, H97 0.96"}, "hirshfeld_charges_e": {"H93": 0.15, "O95": -0.31}, "homo_lumo_gap_eV": {"r²SCAN+rVV10": 7.2, "HSE06-D3(BJ)": 7.95}}, {"state": "the second leaving gas", "is": "a molecule of SiH₄O₄", "lengths_Å": {"Si49–O92": 1.63}, "stiff_vibrations_per_cm": [3853, 3857, 3863, 3867], "bonded_neighbours_Å": {"Si49": "O86 1.63, O84 1.63, O92 1.63, O89 1.63", "O92": "H94 0.96, Si49 1.63"}, "hirshfeld_charges_e": {"Si49": 0.55, "O92": -0.31}, "homo_lumo_gap_eV": {"r²SCAN+rVV10": 7.21, "HSE06-D3(BJ)": 7.94}}]}, "structures": {"about": "Positions in Å of the reacting groups and the atoms that hold them, with the vacuum along +z. The minima and saddles are r²SCAN+rVV10's. The slab is periodic in its plane, so two bonded atoms may be printed a cell apart.", "the path's start": "Si28 5.76 4.03 11.25; Si37 3.83 1.29 12.99; Si39 7.71 1.29 13.04; Si46 5.76 2.60 13.26; Si49 5.94 2.83 15.71; O84 5.05 3.88 16.63; H85 5.34 4.79 16.64; O86 5.58 1.42 16.47; H88 4.77 1.48 17.04; O89 7.54 3.04 15.96; H91 7.83 2.71 16.84; O92 7.73 1.85 18.39; H93 6.96 1.37 18.03; H94 8.40 1.18 18.54; O95 3.59 2.09 18.19; H96 3.81 2.98 17.88; H97 2.68 1.95 17.92", "saddle 1": "Si28 5.77 4.00 11.27; Si37 3.89 1.36 12.99; Si39 7.65 1.35 13.04; Si46 5.77 2.74 13.41; Si49 6.02 2.87 16.47; O84 5.81 4.23 17.37; H85 6.59 4.80 17.40; O86 6.00 1.48 17.38; H88 5.20 1.34 17.91; O89 7.60 2.85 16.03; H91 8.17 2.46 16.74; O92 8.73 1.66 18.23; H93 7.86 1.23 18.25; H94 9.35 0.96 18.01; O95 4.17 2.79 16.41; H96 3.75 3.57 15.98; H97 3.82 1.96 16.00", "saddle 2": "Si28 5.76 4.08 11.04; Si37 3.84 1.34 12.95; Si39 7.69 1.34 12.94; Si46 5.77 2.68 12.92; Si49 6.24 2.43 18.36; O84 5.58 2.62 19.85; H85 5.70 3.51 20.21; O86 5.91 0.79 18.19; H88 5.82 0.33 19.03; O89 5.57 2.87 16.91; H91 5.04 2.14 16.54; O92 7.02 4.14 18.41; H93 8.04 3.29 18.24; H94 6.77 4.64 17.63; O95 8.05 2.18 18.39; H96 5.77 3.51 14.16; H97 8.39 1.62 17.68", "the path's end": "Si28 5.76 4.08 11.05; Si37 3.84 1.34 12.95; Si39 7.69 1.34 12.93; Si46 5.77 2.67 12.92; Si49 5.90 2.44 18.32; O84 5.70 2.69 19.91; H85 5.83 3.59 20.24; O86 5.92 0.84 18.07; H88 6.77 0.43 18.32; O89 4.74 3.11 17.38; H91 3.96 2.58 17.20; O92 7.31 3.17 17.89; H93 8.62 1.67 18.32; H94 7.34 3.51 16.99; O95 8.69 0.75 18.63; H96 5.77 3.49 14.16; H97 9.43 0.37 18.15"}, "notes_on_the_results": {"doubts": ["Another proposed path, which might be lower, came to nothing in DFT. It reacted in another way first."]}, "run_times": ["relaxations with the learned potential PET-MAD and D3(BJ), 2 runs (85 to 91 atoms): 46 to 390 s each on 8 vCPUs (AMD EPYC).", "search for the lowest product with the learned potential PET-MAD and D3(BJ), 4 runs (88 to 97 atoms): 156 to 696 s each on 16 vCPUs (AMD EPYC, Intel Xeon).", "search for the step's paths with the learned potential PET-MAD and D3(BJ) (97 atoms): 12,928 s on 16 vCPUs (AMD EPYC).", "starts for a second search with the learned potential PET-MAD and D3(BJ) (97 atoms): 430 s on 8 vCPUs (AMD EPYC).", "searches for saddles and their ends with a learned potential, and not DFT (97 atoms): 128 s on one shared H100.", "first guesses at the step's saddles with the learned potential PET-MAD and D3(BJ) (94 atoms): 203 s on 16 vCPUs (Intel Xeon).", "relaxations with a learned potential, and not DFT (85 atoms): 14 s on one shared H100.", "checks of the proposed structures with the learned potential PET-MAD and D3(BJ) (94 atoms): 83 s on 8 vCPUs (AMD EPYC).", "search for adsorbed complexes with the learned potential PET-MAD and D3(BJ), 2 runs (97 atoms): 1,030 to 1,253 s each on 16 vCPUs (AMD EPYC).", "single points of a molecule or a capped cluster in HSE06-D3(BJ), ωB97M-V, r²SCAN+rVV10, in a triple-zeta basis, in PySCF, 10 runs (3 to 26 atoms): 8 to 390 s each on 8 vCPUs (AMD EPYC, Intel Xeon).", "CCSD(T) of a molecule or a capped cluster in a triple-zeta basis, with MP2 in a quadruple-zeta one, in PySCF, 6 runs (20 to 26 atoms): 522 to 2,789 s each on 16 vCPUs (AMD EPYC, Intel Xeon).", "CCSD(T) of a molecule or a capped cluster in a triple-zeta basis, with MP2 in a quadruple-zeta one, in PySCF, 4 runs (3 to 14 atoms): 6 to 108 s each on 8 vCPUs (AMD EPYC, Intel Xeon)."]}